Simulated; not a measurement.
{"formula": "Li2PbGeO4", "space_group": "Pmn2_1", "property": "relaxed structure and formation energy", "method": {"name": "r²SCAN", "program": "dft", "known_error": "On oxides and halides in our tests, it missed measured formation enthalpies by 0.07 eV per atom and volumes by 1% on average. Its competing phases and elements may have used any of our builds. Put on one zero, their energies agreed within 0.13 meV per atom in nine of ten, but about one magnetic run in fifty ended in another state."}, "notes": ["A learned potential took the relaxation's first steps, and DFT finished it. No distortion of lower symmetry was looked for, except any that an order of spins or orbitals brings, so the crystal may be unstable against one.", "The values with spin–orbit coupling rest on a further run, with no atom moved. All the others leave it out. In our tests on four compounds of Pb, formation energies lay 0.12 eV per atom below measured enthalpies on average without the coupling, and 0.03 below with it.", "The hull is built from a list of measured and predicted phases of these elements, in the same method. Most of those were relaxed by a learned potential and then loosely by DFT, which in a few left the potential's cell as it was.", "Without spin–orbit coupling, which lowers free atoms of Tl, Pb, Bi and Po, the cohesive energy is too high.", "A label such as O1 counts that element's sites, in the structure's order.", "The formation energy is relative to bcc Li, fcc Pb, diamond Ge and O₂ molecules.", "Our list of phases has no other structure of this formula, so none was compared.", "The gap in r²SCAN is typically 20 to 30% too narrow, by our tests.", "With spin–orbit coupling a gap in r²SCAN is usually too narrow, so it needn't be nearer the real one than the gap without."], "structure": {"cell": {"a": 7.419, "b": 5.066, "c": 5.32}, "sites": [["Li", "4b", 0.2466, 0.1839, 0], ["Pb", "2a", 0, 0.2614, 0.4686], ["Ge", "2a", 0, 0.7156, 0.0113], ["O", "2a", 0, 0.3654, 0.0329], ["O", "2a", 0, 0.8107, 0.3332], ["O", "4b", 0.1904, 0.8365, 0.8539]], "relaxed_in": "r²SCAN", "before_relaxation": {"source": "a calculated one from the Alexandria database", "space_group": "Pmn2_1", "cell": {"a": 7.52, "b": 5.161, "c": 5.382}, "sites": [["Li", "4b", 0.2476, 0.1829, 0], ["Pb", "2a", 0, 0.2629, 0.4661], ["Ge", "2a", 0, 0.713, 0.0121], ["O", "2a", 0, 0.3644, 0.0259], ["O", "2a", 0, 0.8028, 0.3357], ["O", "4b", 0.1905, 0.8349, 0.8571]]}}, "values": {"formation_energy_eV_per_atom": -1.887, "energy_above_hull_meV_per_atom": 25, "cohesive_energy_eV_per_atom": 4.54, "band_gap_eV": 3.71, "gap_is_direct": true, "least_direct_gap_eV": 3.71, "density_g_per_cm3": 5.94, "volume_Å3_per_atom": 12.5, "magnetic_order": "none", "formation_energy_with_spin_orbit_eV_per_atom": -1.851, "band_gap_with_spin_orbit_eV": 3.37, "least_direct_gap_with_spin_orbit_eV": 3.4, "dimensions_of_bonding": 3, "is_polar": true, "nearest_neighbours_Å": {"Ge–O": 1.75, "Li–O": 1.94, "Pb–O": 2.38}, "neighbours": {"Li": "4 O at 1.94 to 2.08 Å [LiO₄, with angles of 92 to 147°]", "Pb": "5 O (4 at 2.38 to 2.43 and 1 at 2.87 Å) [1 more O at 3.05 Å]", "Ge": "4 O (2 at 1.75 and 2 at 1.78 Å) [GeO₄ tetrahedron, angles 102 to 112°]", "O1": "1 Ge at 1.78 Å, 2 Li at 2.06 Å and 1 Pb at 2.38 Å", "O2": "1 Ge at 1.78 Å, 2 Li at 2.08 Å and 2 Pb at 2.39 and 2.87 Å", "O3": "1 Ge at 1.75 Å, 2 Li at 1.94 and 1.97 Å and 1 Pb at 2.43 Å"}, "shortest_distances_of_other_pairs_Å": {"Li–Pb": 2.94, "Li–Ge": 3.0, "Li–Li": 3.25, "Pb–Ge": 3.35}, "lowest_mixture_of_other_formulas": [{"formula": "Li2GeO3", "space_group": "C2/c", "share_of_atoms": 0.75, "formation_energy_eV_per_atom": -2.133, "structure_is_by_analogy": true}, {"formula": "PbO", "space_group": "P4/nmm", "share_of_atoms": 0.25, "formation_energy_eV_per_atom": -1.248, "structure_is_from": "the Materials Project"}], "energy_above_that_mixture_meV_per_atom": 25}, "notes_on_the_results": {"notes": ["Through its 4 O, Li shares edges with 2 Pb, and corners with 4 Li (Li–O–Li 112 to 129°), 1 Pb and 4 Ge. Through its 5 O, Pb shares edges with 4 Li and 1 Ge, and corners with 2 Li, 2 Pb (Pb–O–Pb 148°) and 3 Ge. Through its 4 O, Ge shares an edge with 1 Pb, and corners with 8 Li and 3 Pb.", "The Li₂GeO₃ in the mixture lies 5 meV per atom below a measured form, which is in space group Cmc2_1 (COD 8103600).", "No moments survive from a start with parallel spins.", "The band gap is direct, at the zone-boundary point k = (0.5, 0, 0.5). Here k is in the reciprocal axes of the conventional cell."]}, "run_times": {"relaxation_and_ground_state": ["The learned potential PET-MAD, first guess at the structure, which DFT may not use (16 atoms): 9 s on 4 vCPUs (AMD EPYC).", "r²SCAN single point, 3 runs (16 atoms): from 7 s (36 k-points) to 16 s (54 k-points, spin-polarised) on 4 vCPUs (AMD EPYC), summing to 37 s.", "r²SCAN relaxation (16 atoms, 54 k-points, 5 steps): 12 s on 4 vCPUs (AMD EPYC).", "r²SCAN single point with band energies (16 atoms, 54 k-points, bands at 82 k-points): 7 s on 16 vCPUs (Intel Xeon).", "r²SCAN single point with band energies, 3 runs (16 atoms, 54 k-points): from 13 s (bands at 7 k-points) to 20 s (bands at 20 k-points) on 4 vCPUs (Intel Xeon), summing to 48 s.", "r²SCAN+SOC single point with band energies, 2 runs (16 atoms, 36 k-points): 10 s (with a search for the band edges over many further k-points) and 12 s (bands at 11 k-points) on 16 vCPUs (Intel Xeon).", "Together these used 15 vCPU-minutes."]}}